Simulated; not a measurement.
{"formula": "RaCuCmO2(BO3)", "space_group": "P4bm", "property": "altermagnetism and spin splitting", "method": {"name": "r²SCAN+U (U = 3 eV on Cu)", "program": "dft", "known_error": "Its classing of a given order agreed with a second analysis for all 137 antiferromagnets in our tests, and r²SCAN overstated the largest splitting by 40% in the one metal that we set against photoemission (Yang et al., arXiv:2405.12575)."}, "notes": ["These values belong to the calculated collinear order, which may well not be the real one, and another order would have others.", "The remaining notes are on the crystal's structure and ground state.", "Nearly all the compounds of Cm and Ra from which the hull is built are copies of like elements' compounds, so a missing competing phase is likelier than usual.", "In our tests on ten oxides and oxychlorides of divalent Cu, the gap in r²SCAN with a U missed measured ones by 0.4 eV on average, and was from 1.0 too narrow to 0.4 too wide.", "With spin–orbit coupling a gap in r²SCAN+U is usually too narrow, so it needn't be nearer the real one than the gap without.", "r²SCAN+U can choose the wrong magnetic order, or give one to a crystal that really has none."], "structure": {"cell": {"a": 5.557, "c": 7.604}, "sites": [["Ra", "2a", 0, 0, 0], ["Cu", "2b", 0.5, 0, 0.2824], ["Cm", "2a", 0, 0, 0.4962], ["B", "2b", 0.5, 0, 0.7545], ["O", "2b", 0.5, 0, 0.9367], ["O", "4c", 0.1541, 0.6541, 0.667], ["O", "4c", 0.2533, 0.7533, 0.2967]], "relaxed_in": "r²SCAN+U (U = 3 eV on Cu)", "starting_structure": "a guess, made by putting other elements into another crystal's structure, with its cell estimated from like compounds, by learned potentials and a fit to DFT's volumes"}, "values": {"is_altermagnet": true, "largest_spin_moment_within_a_sphere_μB": 6.52, "wave_type": "d", "mean_splitting_in_the_top_1_eV_of_filled_states_eV": 0.01, "mean_splitting_in_the_bottom_1_eV_of_empty_states_eV": 0.012, "largest_splitting_in_those_filled_states_eV": 0.089, "is_clearly_below_other_sorts_of_order": false, "best_other_order_less_best_altermagnet_meV_per_magnetic_atom": 0.0}, "ground_state": {"method": "r²SCAN+U", "program": "dft", "energy_above_hull_meV_per_atom": 0, "magnetic_order": "antiferromagnetic"}, "notes_on_the_results": {"notes": ["In the calculated order, spins are opposed in half of the Cm–Cu pairs at 3.22 Å and in all of the Cm–Cm pairs at 3.93 Å. The real crystal's pattern can be another.", "It is an altermagnet, of d-wave type. No translation or inversion takes one spin's atoms to the other's, but a glide reflection does. So the two spins' bands are split, with a sign that changes across two surfaces through Γ. Of the orders that were searched, the best that isn't an altermagnet lies 3.1 meV per Cu or Cm atom higher. An order that alternates from cell to cell is no altermagnet. For each of the 7 distinct ways to double the cell, the one that is most like this order was also run, with no atom moved from this order's own relaxed structure. The lowest of those, which alternates across the (001) planes, lies within 0.5 meV per Cu or Cm atom of it, which is too close to rank. The energy that is given for the best other order counts the lowest of the doubled cells too.", "The splittings leave out spin–orbit coupling, and are between each band and the same band of the other spin at its k-point. A mean splitting is over a mesh of 1,009 k-points that is skewed to keep off the planes where symmetry allows no splitting. The largest splitting found in the top 1 eV of the filled states is 0.089 eV, between −0.93 and −0.85 eV from the valence top, at a point near k = (0.37, 0.18, 0.49). Bands are paired in order of energy, which understates a splitting where they cross. Here k is in the reciprocal axes of the conventional cell."]}, "run_times": {"this_property": ["r²SCAN+U single point with band energies (18 atoms, 245 k-points, bands at 504 k-points, spin-polarised): 6.3 min on 16 vCPUs (Intel Xeon).", "r²SCAN+U single point, 8 runs (spin-polarised): from 78 s (18 atoms, 128 k-points) to 3.1 min (36 atoms, 64 k-points) on 16 vCPUs (Intel Xeon), summing to 19 min.", "Together these used 6.7 vCPU-hours."]}}